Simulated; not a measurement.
{"formula": "LiV3O8", "space_group": "P2_1/m", "property": "cell", "units": {"volume": "Å³ per atom", "a": "Å", "b": "Å", "c": "Å", "β": "degrees"}, "notes": ["A calculated cell leaves out zero-point and thermal expansion, unless its method names them.", "The starting structure is a calculated one from the Materials Project, with 24 atoms in the primitive cell.", "The ground states with a U are in PBE+U (U = 2.4 eV on V).", "A method without structure_from relaxed the crystal itself. Its time sums all of its runs on this crystal, with any search of magnetic orders. A method with structure_from starts from that ground state, whose runs its time leaves out, and so does one with relaxed_again_from, which then relaxes the crystal by its own method. Runs on elements and free atoms, which many crystals share, are mostly left out too. Machines differ, so like runs' times can differ severalfold. K-points are counted before symmetry."], "calculated": {"the local density approximation": [{"method": "LDA", "program": "our DFT code", "values": {"volume": 10.61, "a": 6.497, "b": 3.515, "c": 11.49, "β": 104}, "vCPU_hours": 0.31, "longest_run": "Our DFT code, LDA single point (24 atoms, 40 k-points, spin-polarised): 45 s on 4 vCPUs (AMD EPYC)"}], "GGAs": [{"method": "AM05", "program": "VASP 6.6.1", "values": {"volume": 11.52, "a": 6.847, "b": 3.551, "c": 11.764, "β": 104.96}}, {"method": "BLYP", "program": "our DFT code", "values": {"volume": 12.23, "a": 7.01, "b": 3.594, "c": 12.044, "β": 104.69}, "vCPU_hours": 0.2, "longest_run": "Our DFT code, BLYP single point (24 atoms, 40 k-points, spin-polarised): 46 s on 4 vCPUs (AMD EPYC)"}, {"method": "PBE", "program": "our DFT code", "values": {"volume": 11.8, "a": 6.888, "b": 3.575, "c": 11.893, "β": 104.75}, "vCPU_hours": 0.29, "longest_run": "Our DFT code, PBE single point (24 atoms, 40 k-points, spin-polarised): 46 s on 4 vCPUs (AMD EPYC)"}, {"method": "PBEsol", "program": "our DFT code", "values": {"volume": 11.23, "a": 6.716, "b": 3.547, "c": 11.689, "β": 104.62}, "vCPU_hours": 0.22, "longest_run": "Our DFT code, PBEsol single point (24 atoms, 40 k-points, spin-polarised): 47 s on 4 vCPUs (AMD EPYC)"}, {"method": "revPBE", "program": "our DFT code", "values": {"volume": 12.45, "a": 7.167, "b": 3.589, "c": 12.024, "β": 104.91}, "vCPU_hours": 0.34, "longest_run": "Our DFT code, revPBE single point (24 atoms, 40 k-points, spin-polarised): 47 s on 4 vCPUs (AMD EPYC)"}, {"method": "RPBE", "program": "our DFT code", "values": {"volume": 12.59, "a": 7.219, "b": 3.592, "c": 12.054, "β": 104.8}, "vCPU_hours": 0.4, "longest_run": "Our DFT code, RPBE single point with band energies (24 atoms, 40 k-points, bands at 93 k-points): 27 s on 16 vCPUs (Intel Xeon)"}], "GGAs with dispersion forces": [{"method": "BEEF-vdW", "program": "VASP 6.6.1", "values": {"volume": 11.87, "a": 6.871, "b": 3.576, "c": 11.997, "β": 104.86}}, {"method": "optB86b-vdW", "program": "VASP 6.6.1", "values": {"volume": 11.23, "a": 6.661, "b": 3.558, "c": 11.75, "β": 104.49}}, {"method": "optB88-vdW", "program": "VASP 6.6.1", "values": {"volume": 11.29, "a": 6.658, "b": 3.564, "c": 11.793, "β": 104.39}}, {"method": "PBE+D3", "program": "our DFT code", "values": {"volume": 11.23, "a": 6.653, "b": 3.556, "c": 11.759, "β": 104.4}, "vCPU_hours": 0.26, "longest_run": "Our DFT code, PBE+D3 single point (24 atoms, 40 k-points, spin-polarised): 46 s on 4 vCPUs (AMD EPYC)"}, {"method": "rev-vdW-DF2", "program": "VASP 6.6.1", "values": {"volume": 11.29, "a": 6.678, "b": 3.559, "c": 11.771, "β": 104.49}}, {"method": "revPBE+D3", "program": "our DFT code", "values": {"volume": 11.18, "a": 6.624, "b": 3.555, "c": 11.771, "β": 104.46}, "vCPU_hours": 0.2, "longest_run": "Our DFT code, revPBE+D3 single point (24 atoms, 40 k-points, spin-polarised): 48 s on 4 vCPUs (AMD EPYC)"}, {"method": "rVV10", "program": "VASP 6.6.1", "values": {"volume": 11.4, "a": 6.654, "b": 3.581, "c": 11.845, "β": 104.16}}, {"method": "vdW-DF-cx", "program": "VASP 6.6.1", "values": {"volume": 11.26, "a": 6.703, "b": 3.555, "c": 11.723, "β": 104.68}}, {"method": "vdW-DF2", "program": "VASP 6.6.1", "values": {"volume": 11.95, "a": 6.801, "b": 3.607, "c": 12.072, "β": 104.42}}, {"method": "vdW-DF3-opt2", "program": "VASP 6.6.1", "values": {"volume": 11.18, "a": 6.643, "b": 3.555, "c": 11.736, "β": 104.4}}], "meta-GGAs": [{"method": "LAK", "program": "VASP 6.6.1", "values": {"volume": 11.35, "a": 6.689, "b": 3.56, "c": 11.813, "β": 104.46}}, {"method": "MS2", "program": "VASP 6.6.1", "values": {"volume": 11.23, "a": 6.695, "b": 3.556, "c": 11.705, "β": 104.66}}, {"method": "r²SCAN", "program": "our DFT code", "values": {"volume": 11.22, "a": 6.687, "b": 3.547, "c": 11.736, "β": 104.67}, "vCPU_hours": 0.24, "longest_run": "Our DFT code, r²SCAN single point with band energies (24 atoms, 40 k-points, bands at 42 k-points): 14 s on 16 vCPUs (Intel Xeon)"}, {"method": "r²SCAN+D3", "program": "our DFT code", "values": {"volume": 10.98, "a": 6.589, "b": 3.539, "c": 11.672, "β": 104.4}, "vCPU_hours": 0.45, "longest_run": "Our DFT code, r²SCAN+D3 single point with band energies (24 atoms, 40 k-points, bands at 100 k-points): 52 s on 16 vCPUs (Intel Xeon)"}, {"method": "r²SCAN+D4", "program": "our DFT code", "values": {"volume": 11.05, "a": 6.615, "b": 3.54, "c": 11.698, "β": 104.54}, "vCPU_hours": 0.27, "longest_run": "Our DFT code, r²SCAN+D4 relaxation (24 atoms, 40 k-points, 10 steps): 17 s on 16 vCPUs (Intel Xeon)"}, {"method": "r²SCAN+rVV10", "program": "our DFT code", "values": {"volume": 10.98, "a": 6.586, "b": 3.539, "c": 11.67, "β": 104.42}, "vCPU_hours": 0.22, "longest_run": "Our DFT code, r²SCAN+rVV10 relaxation (24 atoms, 40 k-points, 10 steps): 12 s on 16 vCPUs (AMD EPYC)"}, {"method": "SCAN", "program": "VASP 6.6.1", "values": {"volume": 11.13, "a": 6.658, "b": 3.542, "c": 11.699, "β": 104.58}}], "functionals with a Hubbard U": [{"method": "PBE+U", "program": "our DFT code", "values": {"volume": 11.81, "a": 6.866, "b": 3.588, "c": 11.909, "β": 104.9}, "vCPU_hours": 0.25, "longest_run": "Our DFT code, PBE+U single point (24 atoms, 40 k-points, spin-polarised): 50 s on 4 vCPUs (AMD EPYC)"}], "hybrid functionals": [{"method": "B3LYP", "program": "our DFT code", "values": {"volume": 11.71, "a": 6.867, "b": 3.56, "c": 11.893, "β": 104.95}, "vCPU_hours": 1.0, "longest_run": "Our DFT code, B3LYP relaxation (24 atoms, 18 k-points, 10 steps): 1.7 min on 16 vCPUs (Intel Xeon)"}, {"method": "HSE06", "program": "our DFT code", "values": {"volume": 11.36, "a": 6.781, "b": 3.543, "c": 11.758, "β": 105.08}, "vCPU_hours": 0.8, "longest_run": "Our DFT code, HSE06 relaxation (24 atoms, 18 k-points, 9 steps): 88 s on 16 vCPUs (Intel Xeon)"}, {"method": "HSE06+D3", "program": "our DFT code", "values": {"volume": 10.78, "a": 6.536, "b": 3.525, "c": 11.607, "β": 104.6}, "vCPU_hours": 0.73, "longest_run": "Our DFT code, HSE06+D3 relaxation (24 atoms, 18 k-points, 9 steps): 52 s on 16 vCPUs (AMD EPYC)"}, {"method": "HSEsol", "program": "our DFT code", "values": {"volume": 10.96, "a": 6.651, "b": 3.524, "c": 11.612, "β": 104.88}, "vCPU_hours": 2.2, "longest_run": "Our DFT code, HSEsol relaxation (24 atoms, 18 k-points, 7 steps): 5.7 min on 16 vCPUs (Intel Xeon)"}, {"method": "PBE0", "program": "our DFT code", "values": {"volume": 11.35, "a": 6.775, "b": 3.542, "c": 11.753, "β": 105.1}, "vCPU_hours": 1.0, "longest_run": "Our DFT code, PBE0 relaxation (24 atoms, 18 k-points, 10 steps): 90 s on 16 vCPUs (Intel Xeon)"}, {"method": "r²SCAN0", "program": "our DFT code", "values": {"volume": 11.0, "a": 6.644, "b": 3.526, "c": 11.661, "β": 104.97}, "vCPU_hours": 0.81, "longest_run": "Our DFT code, r²SCAN0 relaxation (24 atoms, 18 k-points, 10 steps): 60 s on 16 vCPUs (AMD EPYC)"}, {"method": "r²SCANh", "program": "our DFT code", "values": {"volume": 11.13, "a": 6.67, "b": 3.538, "c": 11.706, "β": 104.8}, "vCPU_hours": 0.84, "longest_run": "Our DFT code, r²SCANh relaxation (24 atoms, 18 k-points, 8 steps): 64 s on 16 vCPUs (Intel Xeon)"}]}, "without_a_value": [{"methods": ["revTPSS in VASP"], "why": "Our set-up doesn't run it."}, {"methods": ["r²SCAN-L in VASP"], "why": "Our set-up doesn't run it."}, {"methods": ["OFR2 in VASP"], "why": "Our set-up doesn't run it."}]}